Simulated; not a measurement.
{"series": "on hydroxylated rutile SnO₂(110), with 4.7 terminal OH and 4.7 bridging OH per nm²: first GaL₃ binds at O–H and loses L as HL; and in this step the grafted group loses L as HL to another O–H", "what_changes": "the ligand L", "about": "These values are gathered from the members' own records, and the series may have further members that aren't given here. A pair of members is compared in the methods that have both. The methods disagree on it if two put it in opposite orders, each by more than any stated margin, and it's otherwise too close to tell if one is within that margin. Signs are counted likewise. A percentage is null where the mean size is within the margin. Agreement between methods doesn't show that they're right.", "quantities": [{"quantity": "the reaction energy, in eV", "methods_and_checks": ["Plane-wave PAW DFT on slabs in the DFT code, with no zero-point terms. A learned potential proposed the structures, r²SCAN+rVV10 converged them, and any other method is a single point on those. This sort of step missed our check against measurements. Against 4 measured apparent activation energies, of silanes with silica's OH and of water with Al–CH₃, with zero-point terms added, r²SCAN+rVV10 was off by 0.27 eV on average (31% of their mean size), and too low in 2. On the same structures the error was 0.26 eV (30%) in HSE06-D3(BJ), 0.28 eV (33%) in rev-vdW-DF2, 0.48 eV (56%) in RPBE. Of 5 differences over 0.3 eV between those cases, r²SCAN+rVV10 had the right sign in 3, and was off by 0.45 eV (55%) on average. One reference was measured in supercritical CO₂, and one is our slope through two measured rates. No barrier of a metal precursor, or on a nitride, was checked. As a rough test of energies, one molecule's ligand exchanges in r²SCAN+rVV10 released this share of a whole cycle's measured heat, which includes the film's condensation: 72% for Al₂O₃. RPBE has no dispersion term, so can put a state that dispersion binds, as it does a large adsorbed molecule, far too high. The methods' agreement is therefore also counted without it."], "members": [{"member": "Et", "note": "Its own record lists a doubt.", "r²SCAN+rVV10": 0.21, "HSE06-D3(BJ)": 0.31, "rev-vdW-DF2": 0.12, "RPBE": -0.49}, {"member": "Me", "note": "Its own record lists a doubt.", "r²SCAN+rVV10": 0.28, "HSE06-D3(BJ)": 0.39, "rev-vdW-DF2": 0.18, "RPBE": -0.24, "ωB97M-V": 0.38}], "agreement": {"margin": 0.03, "all methods but RPBE": {"on_each_member's_sign": {"agree": 2, "disagree": 0}, "on_each_pair's_order": {"agree": 1, "disagree": 0}}, "all methods": {"on_each_member's_sign": {"agree": 0, "disagree": 2}, "on_each_pair's_order": {"agree": 1, "disagree": 0}}, "HSE06-D3(BJ) against r²SCAN+rVV10": {"on_each_member's_sign": {"agree": 2, "disagree": 0}, "on_each_pair's_order": {"agree": 1, "disagree": 0}, "mean_difference": 0.105, "mean_absolute_difference_as_percent_of_the_mean_size": 42.9, "mean_absolute_difference_in_changes_between_members_as_percent_of_their_mean_size": 14.3}, "rev-vdW-DF2 against r²SCAN+rVV10": {"on_each_member's_sign": {"agree": 2, "disagree": 0}, "on_each_pair's_order": {"agree": 1, "disagree": 0}, "mean_difference": -0.095, "mean_absolute_difference_as_percent_of_the_mean_size": 38.8, "mean_absolute_difference_in_changes_between_members_as_percent_of_their_mean_size": 14.3}, "RPBE against r²SCAN+rVV10": {"on_each_member's_sign": {"agree": 0, "disagree": 2}, "on_each_pair's_order": {"agree": 1, "disagree": 0}, "mean_difference": -0.61, "mean_absolute_difference_as_percent_of_the_mean_size": 249.0, "mean_absolute_difference_in_changes_between_members_as_percent_of_their_mean_size": 257.1}}}]}